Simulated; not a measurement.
{"formula": "SnHPO4", "space_group": "P2_1/c", "property": "point defect", "of": {"defect": "O vacancy", "site": ["O", "4e", 0.4878, 0.0805, 0.7699]}, "method": {"name": "HSE06 supercell at one k-point, with the atoms held where r²SCAN+rVV10 left them after a search in PBEsol, and corrected for its size", "program": "VASP 6.6.1, with our DFT code for the band gap and the permittivities, and pydefect 0.10.1 for the correction", "known_error": "Seven anion vacancies' levels were 0.5 eV from measured ones on average."}, "notes": ["Only the nearest neighbours are listed, so longer bonds may be left out.", "The remaining notes are on the crystal's structure and ground state.", "The gap in r²SCAN+rVV10 is typically 20 to 30% too narrow, by our tests."], "caution": "Some of these results are doubtful; see the notes after them.", "values": {"host_band_gap_eV": 4.45, "stable_charges": [2, 0], "further_charges_may_be_stable": true, "transition_levels": [{"charges": "+2/0", "above_valence_band_eV": 1.41, "below_conduction_band_eV": 3.04}]}, "structure": {"cell": {"a": 4.595, "b": 13.431, "c": 5.753, "beta": 98.37}, "sites": [["Sn", "4e", 0.0609, 0.1552, 0.119], ["H", "4e", 0.4118, 0.0131, 0.7093], ["P", "4e", 0.4184, 0.6506, 0.9251], ["O", "4e", 0.186, 0.7183, 0.7864], ["O", "4e", 0.3127, 0.2135, 0.4658], ["O", "4e", 0.3039, 0.59, 0.1151], ["O", "4e", 0.4878, 0.0805, 0.7699]], "relaxed_in": "r²SCAN+rVV10", "starting_structure": "a measured one from the Crystallography Open Database"}, "ground_state": {"method": "r²SCAN+rVV10", "program": "our DFT code", "energy_above_hull_meV_per_atom": 0, "magnetic_order": "none"}, "notes_on_the_results": {"notes": ["Charges from +4 to 0 were calculated, in a supercell of 112 atoms whose images lie 10.1 Å apart. There, at one mean-value k-point, away from Γ, VASP relaxed ten defect structures with PBEsol, and then, with r²SCAN+rVV10, the best at each charge that the defect held. A relaxation stops, often at its first step in the second functional, once it is predicted to gain under 4 meV more in the first or 8 meV in the second, and that gain is counted. One that runs out of steps may have up to 50 meV left. The size correction (after Kumagai and Oba) uses a static permittivity of 10 to 44 by axis. Of three sites it is on the one that is lowest at a charge of +2, by 0.02 and 1.44 eV in PBEsol. Its other charges were started only there, and on another site its levels may differ. Of the four sites that O has, only three were calculated.", "VASP then ran HSE06 on three of the defect's structures and on the perfect cell, with the atoms held. Those are the states that were stable in r²SCAN or might become so, and the hybrid hasn't tested any other charge. The valence-band top is the perfect cell's highest level, moved by r²SCAN's step from its k-point to the true top, and the gap of 4.5 eV is HSE06's by our DFT code. These values leave out spin–orbit coupling, which narrows the ground state's gap by 0.03 eV.", "As the Fermi level rises through the gap, the defect's charge goes from +2 to 0. (+2/0) lies 1.41 eV above the valence-band top and 3.04 eV below the conduction-band bottom. It takes more than one electron at once (negative U), and there the charge +1 lies 1.99 eV higher. No negative state was found to be stable in the gap.", "Counting from the valence-band top, the study from r²SCAN+rVV10's energies, in the same gap, has (+2/0) at 1.27 eV.", "At a charge of +2, one H atom nearby moves 1.2 Å away from the site, and then has 1 O at 0.97 Å, and one O and one P have formed a bond of 1.67 Å. At a charge of 0, one H atom nearby moves 1.0 Å, into the empty site, and then has 1 P at 1.40 Å.", "No run was made at a negative charge, since the search stops where PBEsol shows no level of the defect's own for more electrons, so such a state isn't ruled out.", "HSE06 often makes so wide a gap too narrow, by a few tenths of an eV or, in the widest, by over 2 eV, so levels may lie further from one edge or both than is given, and one just inside the true gap may be missed."]}, "run_times": {"this_property": ["Our DFT code, r²SCAN single point (28 atoms, 30 k-points): 19 s on 4 vCPUs (AMD EPYC).", "Our DFT code, r²SCAN single point (28 atoms, 112 k-points): 16 s on 16 vCPUs (AMD EPYC).", "Our DFT code, r²SCAN single point with band energies, 2 runs (28 atoms, 30 k-points): 16 s (bands at 72 k-points) and 17 s (bands at 17 k-points) on 16 vCPUs.", "Our DFT code, HSE06 single point (28 atoms, 16 k-points): 72 s on 16 vCPUs (AMD EPYC).", "Our DFT code, r²SCAN single point with band energies (28 atoms, 72 k-points, bands at 4 k-points): 16 s on 16 vCPUs (AMD EPYC).", "Our DFT code, r²SCAN DFPT Γ-point phonons, permittivity and Born charges with their ground state (28 atoms, 30 k-points, further k-points of its own for the field's response): 73 s on 16 vCPUs (AMD EPYC).", "pydefect, finite-size charge corrections, 13 runs: 2 to 5 s each on 4 vCPUs, summing to 42 s.", "Its runs, timed or not, include those on the perfect crystal, and the semilocal search for the defect's structures."]}}